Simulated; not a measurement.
{"film": "amorphous InGaZnO₄ of low density (5.53 g/cm³)", "defect": "one added H", "method": "Plane-wave PAW DFT in VASP 6.6.1, with the potentials In_d, Ga_d_GW, Zn, O and H, at 450 eV, in a periodic amorphous cell of about 72 metal atoms, made self-consistent at the one k-point (¼, ¼, ¼). Each run begins with a rough one in PBEsol, which in a charged cell gives a BRMIX warning, as it starts from neutral atoms. Every run is a single point at a structure that r²SCAN relaxed in our DFT code, in a cell that a learned potential had quenched. A defect's structure is a minimum from a search about one site. It needn't be the lowest there, nor its charge the stable one. The cell has one defect for about 100 O, and a uniform background cancels any charge. Its O are matched to the perfect film's by the least movement, which also names any vacant site, and a distance from the defect is from the nearest of that site and its H. r²SCAN and LAK are meta-GGAs, and HSE06 is a screened hybrid. A quadrupole coupling, as NMR sees it, is C_Q = eQV_zz/h, where V_zz is the largest principal value in size of the electric field gradient at the nucleus, with the atoms at rest and no spin. η is that tensor's asymmetry, from 0 to 1, and near 1 the sign of C_Q means little. Q is 2.85783 for ²H, −25.58 for ¹⁷O, 772 for ¹¹⁵In, 107 for ⁷¹Ga and 122 for ⁶⁷Zn, in mb (Pyykkö, Mol. Phys. 116, 1328, 2018), the last good to 8%. The cores are frozen, so their polarisation is left out. The atoms described are any H, any hydroxyl's O, the nearest metal to any H on metal and, where electrons are trapped, the nearby metal or pair of metals whose spheres gain most s electrons in r²SCAN. Beside an H, those must also match the metals that hold the electrons in our DFT code. If that leaves no O or no metal, the most changed one is added, which is that within 4 Å whose 1s level the defect moves most, up or down. In, Ga and Zn count as bonded to O within 2.65, 2.35 and 2.5 Å, and to H within 2.45, 2.2 and 2.25, and H to O within 1.3.", "film's_making": "The film is modelled by 8 cubic, periodic and stoichiometric cells of 168 atoms, with no surface and no hydrogen of their own. A learned potential cooled each from a melt, at 10 K/ps from 1,900 to 700 K, in a swollen box that it then released, which left it less dense, with wider voids. r²SCAN relaxed the cells to zero pressure, though a cube keeps a shear stress of about 1 GPa, and aged them: it put a vacancy (neutral, and +2) or a proton at each O, or a hydride beside each metal atom, relaxed, undid that and relaxed again, and kept any form that was over 0.04 eV lower with no O–O or metal–metal bond. A wider search can still find lower ones. A sputtered or ALD film isn't made so, and its structure may differ.", "known_errors": "Against PySCF's r²SCAN with all electrons in 11 small molecules, the gradients at In, Ga and Zn were on average 10 to 12% too small with the usual potentials, and 2 to 4% with semicore ones, which free the next s and p shells. With either they were about 4% too small at O, and 3% too large at H. In four cells of amorphous InGaZnO₄, semicore potentials raised In's by 10%, Ga's by 9% and Zn's by 4%. No value here is corrected for that. In five defects' cells with the usual potentials, a cutoff of 600 eV or four k-points moved an element's in r²SCAN by under 1% on average. No larger cell was tried, and no second code has repeated a film.", "lab_check": "Against seven measured couplings of Zn, Ga and O in crystalline oxides and hydroxides, r²SCAN's median miss was 20%, which misses our bar of 15%, LAK's 20% and HSE06's 18%. r²SCAN's were 20 to 26% too small at three Ga, 43% at the one Zn, and up to 17% too large at three O. With semicore potentials, which we tried afterwards, its median miss was 18%. We found none at In or H, or in a film.", "series": "Quadrupole couplings: added H atoms in amorphous InGaZnO₄ of low density (5.53 g/cm³)", "cell": {"name": "cell 3, site 93", "atoms_with_no_defect": "In24 Ga24 Zn24 O96", "side_Å": 13.13, "film's_density_g/cm³": 5.53}, "charge": "−1", "hydrogen_is": "a hydroxyl", "atoms_within_4_Å_of_the_defect_or_described_below,_by_their_numbers_in_this_cell,_xyz_in_Å": "H 168: 0.00 0.00 0.00; O 93: -0.30 -0.80 0.52; O 156: 0.59 0.90 -1.17; Zn 62: -1.41 -1.84 -0.73; Zn 50: 1.16 -1.97 0.91; Zn 59: 2.38 -0.09 -1.23; O 114: 2.94 -0.97 0.43; O 136: -3.06 -0.60 -0.40; O 139: -1.41 -1.16 -2.68; In 7: 0.26 0.22 -3.22; Ga 33: 0.80 2.70 -1.64; In 0: -2.89 -0.25 1.64; O 163: 1.76 -1.32 -2.67; O 154: -1.58 0.15 3.14; In 21: -2.75 0.45 -2.25; O 132: 0.09 -2.70 2.69; In 20: -1.00 -4.39 -0.70", "about_this_form": ["In r²SCAN this form's highest filled level lies over the conduction edge or within 0.3 eV of it, so in a larger cell the band may take its electrons.", "Its H is bonded as at charge +1, and metals nearby trap the two further electrons. Except in Ga-rich films with no In, such forms nearly always lie over their site's form at +1 in HSE06, even with the Fermi level at the conduction edge.", "The film doesn't go back once this defect is undone, so its changes include a lasting rearrangement."], "nuclei": [{"nucleus": "²H of atom 168", "is": "a hydroxyl's H", "neighbours_(and_how_many_O_each_metal_has)": "nearest O at 1.002 and 1.59 Å; its O has Zn at 1.91 Å (4 O), Zn at 1.97 Å (3 O)", "C_Q_MHz": {"r²SCAN": 0.188, "LAK": 0.186, "HSE06": 0.189}, "η": {"r²SCAN": 0.06, "LAK": 0.07, "HSE06": 0.07}}, {"nucleus": "¹⁷O of atom 93", "is": "a hydroxyl's O", "neighbours_(and_how_many_O_each_metal_has)": "Zn at 1.91 Å (4 O), Zn at 1.97 Å (3 O); H at 1.002 Å", "from_the_defect_Å": 1.0, "in_the_perfect_film": "Zn at 1.84 Å (4 O), Zn at 1.87 Å (4 O), In at 2.11 Å (5 O)", "moved_from_there_Å": 1.98, "in_the_perfect_film_in_r²SCAN": {"C_Q_MHz": 4.27, "η": 0.48}, "C_Q_MHz": {"r²SCAN": -3.75, "LAK": -3.9, "HSE06": -3.87}, "η": {"r²SCAN": 0.91, "LAK": 0.82, "HSE06": 0.91}}, {"nucleus": "¹¹⁵In of atom 20", "is": "a metal with a share of the trapped electrons", "neighbours": "O at 2.10, 2.20, 2.20 and 2.41 Å; nearest metal Zn at 2.58 Å", "from_the_defect_Å": 4.55, "in_the_perfect_film": "O at 2.05, 2.11, 2.14, 2.19 and 2.22 Å; nearest metal In at 3.17 Å", "moved_from_there_Å": 0.21, "s_electrons_gained_in_r²SCAN": 0.15, "in_the_perfect_film_in_r²SCAN": {"C_Q_MHz": 150, "η": 0.82}, "C_Q_MHz": {"r²SCAN": -256, "LAK": -268, "HSE06": -281}, "η": {"r²SCAN": 0.83, "LAK": 0.77, "HSE06": 0.78}}, {"nucleus": "⁶⁷Zn of atom 62", "is": "a metal with a share of the trapped electrons", "neighbours": "O at 1.97, 2.06 and 2.09 Å; nearest metal In at 2.58 Å", "from_the_defect_Å": 2.43, "in_the_perfect_film": "O at 1.84, 1.94, 2.10 and 2.12 Å; nearest metal In at 2.85 Å", "moved_from_there_Å": 1.01, "s_electrons_gained_in_r²SCAN": 0.07, "in_the_perfect_film_in_r²SCAN": {"C_Q_MHz": -30.5, "η": 0.5}, "C_Q_MHz": {"r²SCAN": 19.4, "LAK": 20.1, "HSE06": 20.5}, "η": {"r²SCAN": 0.52, "LAK": 0.55, "HSE06": 0.56}}], "other_atoms_within_4_Å": {"columns": "the atom (and its neighbours), its distance from the defect in Å, C_Q in MHz in the perfect film in r²SCAN, the same here in r²SCAN, LAK and HSE06, and η here in r²SCAN", "rows": ["O 156 (InGaZn, was InGaZn2) 1.59 -2.73 -2.59 -2.48 -2.64 0.83", "Zn 50 (4 O) 2.46 24.1 38.1 38.8 38.4 0.78", "Zn 59 (4 O) 2.68 -11.6 -12.0 -12.2 -12.4 0.74", "O 114 (GaZn3) 3.12 1.78 2.10 1.92 2.22 0.47", "O 136 (In3Zn) 3.14 5.28 -2.95 -2.74 -3.17 0.63", "O 139 (In3Zn) 3.24 -3.12 -2.60 -2.44 -2.82 0.30", "In 7 (6 O) 3.24 142 -145 -144 -153 0.64", "Ga 33 (4 O) 3.26 -15.7 -18.4 -18.5 -19.2 0.61", "In 0 (4 O) 3.34 -137 -282 -279 -302 0.33", "O 163 (InGaZn, was InGaZn2) 3.46 -3.86 -5.15 -4.91 -5.36 0.64", "O 154 (InZn2) 3.52 5.05 5.60 5.17 5.80 0.65", "In 21 (5 O) 3.59 196 198 194 207 0.25", "O 132 (InGaZn2) 3.81 2.28 -2.50 -2.37 -2.64 0.81"]}, "run_times": ["r²SCAN ground state, with core levels and field gradients, in VASP, 2 runs (168 to 169 atoms): 716 to 896 s each on 16 vCPUs (AMD EPYC).", "LAK ground state, with core levels and field gradients, in VASP (169 atoms): 801 s on 16 vCPUs (Intel Xeon).", "HSE06 ground state, with core levels and field gradients, in VASP (169 atoms): 3,638 s on 16 vCPUs (AMD EPYC)."]}